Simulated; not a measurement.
{"formula": "TaVO5", "space_group": "Pnma", "property": "orbital make-up of the electronic states", "method": {"name": "r²SCAN, with Löwdin's projections of the states", "program": "our DFT code", "known_error": "In our tests on 61 crystals, our DFT code and VASP agreed within 0.05 eV on a centre and 1 point on a share nine times in ten, but another choice of orbitals often changes a share by 10 to 60% of itself, and typically moves a centre by 0.1 eV, or by 0.3 for an early metal's d and 0.7 for a metal's p."}, "notes": ["Our DFT code projects the states on free atoms' orbitals, made orthogonal by Löwdin's method, and our own script averages over energy, so counts and shares are approximate.", "A shell's centre is the mean energy of the middle 80% of its filled states, over all its element's atoms, and its marks are the means around their 10% and 90% points. Its count includes its share of the bonds, so a formally empty shell has one too.", "What a shell has below the lowest energy that is counted, as in the 2s bands of N, O and F, is left out, so its count can be short.", "Energies are from the valence-band top, and states are counted down to −12 eV. A shell may have gaps between its marks, so its centre is a mean and needn't be a level. Weight in a distant band can pull a mark far out, and the centre too.", "The shares of the highest filled and the lowest empty state are means over any states that are degenerate with them. Those within 0.3 eV can differ, since a flatter band nearby can outweigh that state.", "The rest of the states lies in shells that aren't named, such as most elements' outer s, or in no orbital, as between the atoms. Most metals' empty p shells aren't projected on, so their neighbours' counts and shares take in part of that weight.", "These states are calculated without spin–orbit coupling, which would split Ta 5d.", "The remaining notes are on the crystal's structure and ground state.", "In our tests on thirteen oxides of pentavalent V, the gap in r²SCAN was from 13% narrower than the measured one to 30% wider, and more often wider."], "structure": {"cell": {"a": 11.896, "b": 5.549, "c": 6.975}, "sites": [["Ta", "4c", 0.0586, 0.25, 0.1573], ["V", "4c", 0.3456, 0.25, 0.9701], ["O", "4a", 0, 0, 0], ["O", "4c", 0.2046, 0.25, 0.0276], ["O", "4c", 0.4233, 0.25, 0.1767], ["O", "8d", 0.1238, -0.0006, 0.3417]], "relaxed_in": "r²SCAN", "starting_structure": "a measured one from the Crystallography Open Database"}, "values": {"filled_shells": {"Ta 5d": {"electrons_per_atom": 2.2, "centre_eV": -3.75, "lower_mark_eV": -5.3, "upper_mark_eV": -2.0}, "V 3d": {"electrons_per_atom": 2.9, "centre_eV": -3.38, "lower_mark_eV": -5.0, "upper_mark_eV": -1.9}, "O 2p": {"electrons_per_atom": 4.8, "centre_eV": -2.36, "lower_mark_eV": -4.7, "upper_mark_eV": -0.5}}, "shares_within_0.3_eV_of_the_valence_band_top_percent": {"O 2p": 98, "V 3d": 1, "the rest": 1}, "shares_within_0.3_eV_of_the_conduction_band_bottom_percent": {"V 3d": 53, "Ta 5d": 35, "O 2p": 10, "the rest": 1}, "shares_of_the_highest_filled_state_percent": {"O 2p": 99}, "shares_of_the_lowest_empty_state_percent": {"V 3d": 55, "Ta 5d": 38, "O 2p": 7}}, "ground_state": {"method": "r²SCAN", "program": "our DFT code", "energy_above_hull_meV_per_atom": 0, "magnetic_order": "none"}, "run_times": {"this_property": ["Our DFT code, r²SCAN single point with density of states (28 atoms, 60 k-points, 400-point k-mesh for the density of states): 32 s on 16 vCPUs (AMD EPYC)."]}}